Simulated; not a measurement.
{"formula": "Ag2CdSiO4", "space_group": "I-4", "property": "Pockels effect", "method": {"name": "r²SCAN perturbation theory for χ⁽²⁾, the Raman tensors, the Born charges and the vibrations at Γ, in a clamped cell at 0 K and at low optical frequency", "program": "The DFT code, with our own scripts for combining those by Veithen, Gonze and Ghosez's formula", "known_error": "The error of these figures isn't known, since our tests against measurement counted no such run."}, "notes": ["The remaining notes are on the crystal's structure and ground state.", "r²SCAN puts Cu's and Ag's filled d levels too high, so such a compound's gap is typically 0.8 to 1.5 eV too narrow, and can close."], "caution": "Some of these results are doubtful; see the notes after them.", "structure": {"cell": {"a": 5.837, "c": 6.243}, "sites": [["Ag", "2a", 0, 0, 0], ["Ag", "2c", 0, 0.5, 0.25], ["Cd", "2b", 0, 0, 0.5], ["Si", "2d", 0, 0.5, 0.75], ["O", "8g", 0.1512, 0.3277, 0.5978]], "relaxed_in": "r²SCAN", "starting_structure": "a calculated one from the Alexandria database"}, "values": {"largest_r_pm_per_V": null, "largest_n3r_pm_per_V": null, "largest_n3r_over_the_permittivity_along_the_field_pm_per_V": null}, "ground_state": {"method": "r²SCAN", "program": "dft", "energy_above_hull_meV_per_atom": 73, "magnetic_order": "none"}, "notes_on_the_results": {"notes": ["This run failed a check, so its figures are only in these notes, as calculated, and aren't given as values. In r²SCAN the gap is only 0.25 eV, under our limit of 0.3 eV, below which a response of third order may be far off.", "The electrons' response keeps r²SCAN's own gap, which is about 0.3 eV on its k-mesh, though a mesh can miss the band edges. The cell is clamped, as above its acoustic resonances, so the part that a piezoelectric strain adds is left out.", "r in pm/V, with its electrons' and its ions' parts in brackets, and x, y and z along a, b and c: r₁₃ = +2.90 (+1.49, +1.41), r₄₁ = −1.61 (+1.33, −2.94), r₅₁ = −1.46 (+1.54, −3.00), r₆₃ = −0.78 (+1.28, −2.06), and symmetry gives the rest.", "The largest coefficient for any polarisation of the light and direction of the field is 3.01 pm/V, for light polarised at θ = 78° from z and φ = −8° from x, and a field at θ = 18° from z and φ = −125° from x. The clamped permittivity along that field is 20.4.", "Of that coefficient, taken as positive, the electrons give +0.74 pm/V and the ions +2.26. The ions' largest parts come from the vibrations at 69 cm⁻¹ (+0.93 pm/V, with its kinetic energy 71% on Cd and 21% on Ag), 34 cm⁻¹ (+0.50 pm/V, with 71% on Ag and 18% on O) and 47 cm⁻¹ (+0.46 pm/V, with 88% on Ag).", "The electrons' refractive index n at low frequency is 2.131 for light polarised across c and 2.092 along it. A field E changes the refractive index n by −n³rE/2.", "The product n³r reaches 29.1 pm/V, for light polarised at θ = 90° from z and φ = −8° from x, and a field along c. There n is 2.131 and r is 3.00 pm/V, of which the electrons give +1.10 pm/V and the ions +1.90. The ions' largest parts come from the vibrations at 69 cm⁻¹ (+1.02 pm/V, with its kinetic energy 71% on Cd and 21% on Ag) and 47 cm⁻¹ (+0.50 pm/V, with 88% on Ag).", "The ratio of n³r to the clamped permittivity along the field reaches 1.55 pm/V, for about the same light and field as n³r. That permittivity is 18.8."]}, "run_times": {"this_property": ["r²SCAN DFPT Raman tensors and χ⁽²⁾ with their ground state (8 atoms, 5×5×5 k-mesh, 7×7×7 k-mesh for the density and further k-points of its own for the field's response): 2.6 min on 16 vCPUs (AMD EPYC).", "r²SCAN DFPT Γ-point phonons, permittivity and Born charges with their ground state (8 atoms, 6×6×6 k-mesh, further k-points of its own for the field's response): 36 s on 16 vCPUs (AMD EPYC).", "r²SCAN DFPT Γ-point phonons with their ground state (8 atoms, 864 k-points): 39 s on 16 vCPUs (AMD EPYC).", "Together these used 61 vCPU-minutes."]}}